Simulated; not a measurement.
{"formula": "Eu3SnI8", "space_group": "R-3m", "property": "magnetic ordering temperature, exchange couplings and magnons", "method": {"name": "r²SCAN+U (U = 5.4 eV on Eu) linear response, with a classical Monte Carlo", "program": "The DFT code and UppASD 6.0.2", "known_error": "It gave 0.5 to 2.9 times the measured one, and came within a quarter for none."}, "notes": ["These values belong to the calculated collinear order, which may well not be the real one, and another order would have others.", "The spins are turned slightly, with all the electrons free to relax, and the energy is mapped on E = −Σ J e·e over pairs of unit vectors, so a positive J favours parallel spins.", "The model leaves out anisotropy, which can hold a collinear order against a small gain.", "The Curie–Weiss temperature is much rougher than an ordering temperature, and can have the wrong sign where couplings compete.", "A coupling's neighbours are the number of such pairs that an atom of its first site has, on average.", "With the same couplings, quantum spins S would have mean-field and Curie–Weiss temperatures (S + 1)/S times as large as these classical ones.", "The model leaves out the spins' dipolar energy, which matters where they order at a few kelvin.", "With a U the couplings and magnons may still be too strong. Classical spins order too low, which can hide that in the temperature.", "An element's sites are numbered as they come in the structure.", "The values leave out spin–orbit coupling.", "The remaining notes are on the crystal's structure and ground state.", "r²SCAN can make the volume of a compound of divalent Eu 5% too small.", "r²SCAN puts europium's filled 4f states too high, so the real gap may be much wider than r²SCAN's.", "The ground state's two gaps alone don't show whether spin–orbit coupling has inverted the bands.", "With spin–orbit coupling a gap in r²SCAN+rVV10 is usually too narrow, unless the bands are inverted, so it needn't be nearer the real one than the gap without.", "r²SCAN+rVV10 can choose the wrong magnetic order, or give one to a crystal that really has none."], "caution": "Some of these results are doubtful; see the notes after them.", "structure": {"cell": {"a": 4.6, "c": 84.051}, "sites": [["Eu", "3a", 0, 0, 0], ["Eu", "6c", 0, 0, 0.4173], ["Sn", "3b", 0, 0, 0.5], ["I", "6c", 0, 0, 0.062], ["I", "6c", 0, 0, 0.1453], ["I", "6c", 0, 0, 0.2275], ["I", "6c", 0, 0, 0.3114]], "relaxed_in": "r²SCAN+rVV10", "starting_structure": "a calculated one, made by putting other elements into a structure from the Materials Project or the Crystallography Open Database and relaxing it with the learned potential PET-OMat"}, "values": {"curie_temperature_K": null, "mean_field_temperature_K": null, "curie_weiss_temperature_K": 6.1, "model_keeps_the_order": false, "magnon_bandwidth_meV": null, "mean_spins_with_what_they_induce_μB": {"Eu1": 7.0, "Eu2": 7.0}, "chief_couplings": [{"pair": "Eu1–Eu1", "distance_Å": 4.6, "neighbours": 6, "J_meV": 0.27}, {"pair": "Eu2–Eu2", "distance_Å": 4.6, "neighbours": 6, "J_meV": 0.27}]}, "ground_state": {"method": "r²SCAN+rVV10", "program": "dft", "energy_above_hull_meV_per_atom": 10, "magnetic_order": "ferromagnetic", "kind_of_order_is_decided_in_this_method": false}, "notes_on_the_results": {"notes": ["Europium's couplings are weak, so they can be sensitive to the PAW data, to the U, and to the orbitals on which that acts, which here are orthogonalised pseudo-atomic ones.", "In this calculation it is an insulator.", "All of one atom's couplings add up to: Eu1 +1.55, Eu2 +1.58 meV. The model fades them out between 7 and 14 Å, and each sum is of the faded ones, though the chief couplings are given whole.", "Cooled in UppASD, the model ends in a spiral or canted state, 0.04 meV per spin below this order. That gain is 4.9% of the cooled state's energy. In that state the Eu1–Eu2 pairs at 8.83 Å that are parallel in this order have a mean cosine of −1.00, and the Eu1–Eu2 pairs at 9.96 Å that are parallel in this order have a mean cosine of −1.00.", "In a classical Monte Carlo (UppASD) the cooled state orders at 3.6 K, against 6.4 K in mean field. Since that state isn't the collinear order that was calculated, neither of its temperatures is given as a value. In one direction its order has next to no stiffness, since its layers or chains are hardly coupled or since couplings cancel, and a lone layer or chain of such spins never quite orders. So the Monte Carlo's figure is only an estimate: the temperature at which the order spreads across the finite sample that was simulated, or across one of its layers. Whether and where the real crystal orders would depend on its anisotropy and on quantum fluctuations, which are left out.", "The response is on a k-mesh of 49 points, with a smearing of 0.05 eV.", "The remaining notes are on the crystal's structure and ground state.", "The magnetic order is undecided, since the lowest states are too close to rank with confidence."]}, "run_times": {"this_property": ["r²SCAN+U single point (12 atoms, 49 k-points, spin-polarised, light settings): 18 s on 4 vCPUs (Intel Xeon).", "r²SCAN+U single point with exchange couplings (12 atoms, 49 k-points, spin-polarised): 9.4 min on 8 vCPUs (Intel Xeon).", "UppASD, classical Heisenberg Monte Carlo temperature scan with the model's ground state (3 spins and 109 couplings per cell, supercells of some thousands of spins): 2.3 min on 2 vCPUs (AMD EPYC).", "Together these used 81 vCPU-minutes."]}}